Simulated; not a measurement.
{"material": "amorphous SiO₂/largely crystalline HfO₂ with an oxide layer of 50% P and 50% V, at 10.9×10¹⁴ cations/cm²", "family": "thinner and thicker dipole layers between amorphous silica and largely crystalline hafnia", "design": {"dopant": "P", "codopant": "V", "share": 50, "cations": 12}, "added_cations_1e14_per_cm2": {"P": 5.44, "V": 5.44}, "method": "Learned potentials made this structure. NEP89 quenched the two films, and PET-MAD relaxed them, and then, with every mass set to 25 u, melted the middle of the stack at 5000 K, held it at 3200 K for 4.5 ps, cooled it to 1400 K in 9 ps and then to 100 K, and relaxed it. r²SCAN at 500 eV (PAW, Γ point, dipole correction) then relaxed it for up to 12 steps, towards 0.12 eV/Å. Atoms tagged 0 stayed where the potentials put them, and those tagged 2 moved as one body. The undoped stacks' and crystalline oxides' values were calculated beforehand in the DFT code, with the same PAW files. A threshold shift is the vacuum step of a blank, which is the same stack with a layer of HfO₂, less this stack's. In trials with P alone, at eight cations a cell, no chain of bonds joined the silica to the hafnia in 3 of 16 cells. The shift of such a cell is that of two separate faces with the oxide between them, and not of a bonded gate stack. The blank's layer has as many cations as this one. What HSE06 adds to the blank is taken from a blank with eight. No cell was tested for whether bonds still join the silica to the hafnia.", "check_against_measurements": "At this dose the method failed its check. With La, Al and Y, mean shifts from the blank were 0.37 V off, where predicting no shift gives 0.29, though the three came out in the measured order. From the stack with no layer, which wasn't the check's zero, they were 0.20 V off. The measured values were interpolated or scaled from other doses, and the other elements and quantities are unchecked at this one. No measured shift was compared for P. No measured shift was compared for V.", "limits": "There is no silicon channel, gate metal or fixed charge, and the layer was put at the interface by hand. The potentials have no explicit long-range electrostatics. PET-MAD's energies favour large dipoles more than r²SCAN's do, so it probably exaggerates differences between layers. The slab's free faces can set its gap. The melt's height is fixed by an assumed volume for each oxide, which the added thickness mostly repeats.", "note": "This is one small glass. Its step scatters from glass to glass by 0.6 to 1.2 V, depending on the layer, so only the mean of many is a prediction. A state's shares are as the DFT code divides it among the atoms, and another division would give other shares.", "zero_of_the_shifts": "The blank only adds HfO₂ to HfO₂, which should shift nothing, yet its vacuum step lies 0.41 ± 0.05 V from that of the stack with no layer, for an unknown cause. So the zero of these shifts is unsure by about that much, and those from the blank were mostly more negative than the measured ones.", "r2SCAN": {"vacuum_step_hafnia_less_silica_eV": -0.021, "slab_gap_eV": 0.719, "highest_filled_state_shares": {"Si": 0.0, "O": 0.93, "Hf": 0.06, "P": 0.0, "V": 0.01}, "lowest_empty_state_shares": {"Si": 0.02, "O": 0.26, "Hf": 0.0, "P": 0.01, "V": 0.71}, "threshold_shift_V": -1.482, "largest_force_left_eV_per_angstrom": 0.244, "dopants": {"P": {"effective_coordination_number": 3.83, "oxygen_bond_angstrom": 1.532, "share_of_its_oxygens_on_Si": 0.14, "share_of_its_oxygens_on_Hf": 0.36}, "V": {"effective_coordination_number": 3.84, "oxygen_bond_angstrom": 1.725, "share_of_its_oxygens_on_Si": 0.16, "share_of_its_oxygens_on_Hf": 0.4}}, "Si_O_Si_bridges": 45, "oxygens_on_one_Si": 7, "O_O_bonds": 0}, "structure_from_the_learned_potentials": {"cell_angstrom": [10.5, 10.5, 32.0], "elements": "Si O O Si O O Si O O O O O O O O O O O Si Si O Si O O O O Si Si O O Si O O Si Si O Si O Si Si O O O O Si Si O O O O O O O Si Si O O O Si Si Si O O Si O O O Si O O O Si O O O O Hf O O O O Hf O O O O Hf O O O O O O Hf O Hf O O Hf O O O O Hf Hf Hf Hf Hf O Hf Hf Hf Hf O Hf Hf Hf O Hf O O O O Hf O Hf O O O O O O O O O O Hf O O Hf O Hf O O P V O O O O P P O O O V V O V V O O O O O V O O O O O P O O P O O O O O P O O O O O", "tags": "001001101000110110010000100110111011001001111000011011011100100101110101111211211112112222121222212212221121211121221122111221112212122211222112111111111111111111111111111111111111111111", "positions_angstrom": [[9.808, 4.388, 6.034], [6.827, 3.411, 7.828], [0.081, 5.576, 9.915], [0.954, 9.727, 6.481], [6.502, 7.398, 5.485], [4.835, 6.734, 9.929], [2.948, 4.459, 9.081], [2.878, 5.903, 8.39], [8.65, 7.435, 9.798], [0.759, 0.532, 5.496], [5.803, 4.938, 6.037], [9.678, 7.114, 7.489], [7.033, 5.462, 12.317], [4.305, 1.196, 11.612], [9.866, 4.404, 7.649], [3.016, 8.366, 9.166], [9.645, 1.252, 11.907], [4.779, 7.23, 7.323], [6.358, 0.833, 6.469], [8.525, 0.321, 11.181], [8.28, 4.0, 5.64], [10.03, 7.358, 5.926], [0.396, 3.266, 5.541], [7.738, 0.859, 7.368], [6.259, 4.775, 10.1], [0.888, 8.255, 5.8], [6.811, 3.658, 6.231], [10.054, 6.971, 10.502], [2.438, 9.853, 11.228], [4.859, 0.7, 7.186], [0.092, 4.19, 9.052], [2.558, 7.223, 11.567], [6.056, 2.968, 12.552], [3.263, 0.778, 7.62], [5.848, 3.584, 9.106], [4.623, 5.728, 12.24], [3.914, 7.117, 8.666], [10.159, 9.804, 7.503], [5.818, 1.779, 11.476], [6.037, 6.415, 6.681], [4.265, 3.652, 8.647], [2.072, 5.211, 13.025], [6.006, 2.223, 9.942], [1.588, 3.712, 8.702], [5.836, 6.019, 11.117], [0.844, 1.93, 6.346], [7.196, 6.24, 7.839], [6.655, 10.052, 5.488], [10.175, 5.834, 5.36], [1.697, 1.831, 11.215], [2.871, 4.626, 10.693], [2.39, 1.992, 6.909], [0.594, 8.178, 10.291], [2.936, 0.84, 10.816], [7.415, 8.677, 5.883], [8.654, 9.314, 11.795], [10.026, 3.063, 10.081], [3.185, 0.929, 9.225], [9.21, 0.554, 8.015], [8.287, 7.394, 8.258], [0.188, 2.359, 11.381], [6.299, 2.237, 5.625], [8.869, 8.301, 5.238], [2.18, 8.421, 10.554], [10.222, 1.77, 7.546], [9.394, 8.574, 15.526], [7.022, 0.702, 11.639], [6.743, 4.218, 13.301], [7.6, 8.695, 7.525], [8.908, 0.349, 9.602], [2.43, 9.941, 7.149], [3.081, 5.734, 11.831], [3.689, 7.181, 18.461], [8.459, 6.566, 18.084], [6.28, 5.866, 23.127], [6.287, 8.952, 26.75], [4.462, 6.669, 22.653], [2.605, 7.793, 22.747], [2.789, 8.954, 26.752], [10.02, 2.605, 22.578], [9.791, 0.068, 23.068], [9.474, 9.369, 21.33], [5.029, 4.137, 16.881], [4.533, 6.549, 24.748], [0.602, 6.091, 18.298], [4.527, 0.383, 21.135], [4.532, 2.551, 26.324], [9.785, 6.513, 26.709], [1.035, 9.274, 24.939], [2.785, 3.7, 26.762], [7.023, 5.471, 20.73], [6.283, 1.258, 26.695], [3.502, 4.635, 15.039], [2.786, 10.389, 25.219], [1.028, 1.303, 24.739], [6.287, 10.389, 25.222], [4.531, 1.298, 24.739], [6.933, 8.357, 16.291], [9.786, 10.393, 25.225], [9.787, 8.956, 26.757], [9.743, 5.353, 23.125], [4.536, 9.272, 24.933], [8.036, 1.302, 24.743], [4.537, 7.805, 26.329], [0.979, 1.228, 22.677], [8.016, 1.774, 22.516], [1.033, 2.551, 26.329], [1.516, 1.307, 19.325], [6.28, 3.7, 26.752], [0.998, 6.464, 22.559], [8.103, 6.355, 22.311], [10.014, 3.648, 20.765], [8.038, 7.805, 26.33], [10.498, 2.49, 19.196], [6.284, 5.14, 25.228], [2.784, 5.14, 25.235], [5.429, 8.023, 17.659], [0.888, 10.454, 20.945], [1.036, 7.807, 26.334], [9.783, 1.26, 26.7], [2.908, 5.284, 23.096], [2.727, 0.046, 23.027], [4.14, 3.342, 21.443], [9.785, 5.143, 25.235], [8.039, 6.551, 24.747], [3.015, 9.334, 21.422], [6.33, 2.751, 22.884], [6.289, 0.196, 23.038], [8.036, 4.025, 24.942], [8.039, 9.274, 24.937], [4.819, 8.429, 21.762], [2.786, 6.512, 26.705], [10.055, 7.794, 22.389], [2.781, 1.258, 26.69], [1.034, 4.027, 24.947], [6.288, 6.509, 26.7], [6.263, 9.696, 21.018], [8.206, 3.043, 20.99], [4.531, 4.022, 24.937], [8.034, 2.554, 26.329], [9.783, 3.702, 26.761], [4.746, 1.663, 22.709], [2.684, 2.624, 23.324], [1.031, 6.554, 24.751], [8.101, 7.912, 15.431], [3.828, 3.708, 18.348], [5.915, 4.679, 14.631], [6.562, 7.569, 11.367], [7.522, 8.001, 13.899], [6.019, 9.161, 19.14], [3.029, 3.107, 15.382], [2.562, 9.571, 17.865], [0.236, 3.572, 12.513], [8.157, 3.79, 14.021], [4.578, 5.925, 20.787], [2.12, 6.854, 18.867], [8.981, 4.773, 15.233], [3.857, 9.34, 17.101], [7.996, 7.782, 12.263], [2.66, 3.716, 22.024], [5.341, 4.07, 19.347], [1.68, 2.392, 21.103], [0.122, 5.112, 14.472], [9.703, 8.447, 19.563], [2.802, 4.854, 18.888], [9.647, 6.772, 19.094], [2.571, 3.199, 16.816], [9.488, 6.818, 12.041], [1.868, 7.463, 20.423], [9.477, 5.737, 20.555], [1.279, 4.811, 21.355], [1.038, 4.269, 13.612], [5.973, 6.367, 18.689], [4.899, 6.536, 16.0], [4.88, 5.085, 15.699], [9.136, 3.947, 16.546], [2.872, 9.869, 19.379], [3.902, 2.067, 14.87], [1.736, 0.309, 17.494], [7.659, 8.241, 21.658], [5.768, 5.471, 19.902], [8.197, 6.315, 15.493], [3.327, 2.241, 19.003], [1.624, 8.335, 17.822], [8.02, 0.299, 21.02], [1.663, 3.141, 14.459]]}, "structure_after_r2SCAN": {"cell_angstrom": [10.5, 10.5, 32.0], "elements": "Si O O Si O O Si O O O O O O O O O O O Si Si O Si O O O O Si Si O O Si O O Si Si O Si O Si Si O O O O Si Si O O O O O O O Si Si O O O Si Si Si O O Si O O O Si O O O Si O O O O Hf O O O O Hf O O O O Hf O O O O O O Hf O Hf O O Hf O O O O Hf Hf Hf Hf Hf O Hf Hf Hf Hf O Hf Hf Hf O Hf O O O O Hf O Hf O O O O O O O O O O Hf O O Hf O Hf O O P V O O O O P P O O O V V O V V O O O O O V O O O O O P O O P O O O O O P O O O O O", "tags": "001001101000110110010000100110111011001001111000011011011100100101110101111211211112112222121222212212221121211121221122111221112212122211222112111111111111111111111111111111111111111111", "positions_angstrom": [[9.808, 4.388, 6.034], [6.827, 3.411, 7.828], [0.109, 5.594, 9.891], [0.954, 9.727, 6.481], [6.502, 7.398, 5.485], [4.856, 6.755, 9.918], [2.954, 4.463, 9.097], [2.878, 5.903, 8.39], [8.662, 7.424, 9.798], [0.759, 0.532, 5.496], [5.803, 4.938, 6.037], [9.678, 7.114, 7.489], [7.128, 5.502, 12.243], [4.339, 1.222, 11.598], [9.866, 4.404, 7.649], [3.011, 8.349, 9.182], [9.674, 1.227, 11.891], [4.779, 7.23, 7.323], [6.358, 0.833, 6.469], [8.552, 0.28, 11.19], [8.28, 4.0, 5.64], [10.03, 7.358, 5.926], [0.396, 3.266, 5.541], [7.738, 0.859, 7.368], [6.266, 4.795, 10.075], [0.888, 8.255, 5.8], [6.811, 3.658, 6.231], [10.075, 6.975, 10.5], [2.531, 9.805, 11.258], [4.859, 0.7, 7.186], [0.102, 4.195, 9.057], [2.549, 7.16, 11.59], [6.188, 3.004, 12.466], [3.263, 0.778, 7.62], [5.851, 3.587, 9.108], [4.683, 5.724, 12.237], [3.914, 7.117, 8.666], [10.159, 9.804, 7.503], [5.864, 1.773, 11.464], [6.037, 6.415, 6.681], [4.265, 3.652, 8.647], [2.217, 5.116, 13.136], [6.026, 2.221, 9.926], [1.598, 3.715, 8.706], [5.864, 6.042, 11.1], [0.844, 1.93, 6.346], [7.196, 6.24, 7.839], [6.655, 10.052, 5.488], [10.175, 5.834, 5.36], [1.715, 1.75, 11.125], [2.894, 4.616, 10.713], [2.39, 1.992, 6.909], [0.614, 8.188, 10.308], [2.99, 0.793, 10.81], [7.415, 8.677, 5.883], [8.67, 9.276, 11.831], [10.052, 3.081, 10.112], [3.231, 0.881, 9.22], [9.21, 0.554, 8.015], [8.287, 7.394, 8.258], [0.238, 2.316, 11.368], [6.299, 2.237, 5.625], [8.869, 8.301, 5.238], [2.204, 8.386, 10.59], [10.222, 1.77, 7.546], [9.588, 8.508, 15.483], [7.046, 0.67, 11.609], [6.963, 4.205, 13.203], [7.6, 8.695, 7.525], [8.919, 0.314, 9.601], [2.43, 9.941, 7.149], [3.126, 5.693, 11.886], [4.123, 6.832, 18.942], [8.838, 5.8, 18.126], [6.742, 4.981, 23.204], [6.748, 8.05, 26.87], [4.93, 5.793, 22.766], [3.086, 6.914, 22.817], [3.249, 8.053, 26.872], [10.473, 1.74, 22.756], [10.266, -0.82, 23.221], [9.934, 8.537, 21.48], [5.47, 3.674, 16.77], [4.994, 5.648, 24.868], [1.023, 5.472, 18.376], [4.995, -0.475, 21.273], [4.992, 1.65, 26.444], [10.246, 5.611, 26.829], [1.496, 8.372, 25.059], [3.246, 2.798, 26.881], [7.391, 4.733, 20.705], [6.743, 0.357, 26.815], [3.907, 4.262, 14.958], [3.246, 9.487, 25.338], [1.488, 0.402, 24.859], [6.748, 9.488, 25.342], [4.992, 0.397, 24.858], [7.238, 7.911, 16.406], [10.247, 9.492, 25.345], [10.248, 8.055, 26.876], [10.195, 4.45, 23.167], [4.997, 8.37, 25.053], [8.496, 0.401, 24.862], [4.998, 6.904, 26.448], [1.421, 0.365, 22.797], [8.453, 0.954, 22.712], [1.493, 1.65, 26.449], [1.786, 0.627, 19.454], [6.741, 2.798, 26.872], [1.461, 5.628, 22.682], [8.539, 5.49, 22.378], [10.394, 2.934, 21.045], [8.499, 6.904, 26.449], [10.812, 1.846, 19.413], [6.744, 4.238, 25.348], [3.245, 4.239, 25.354], [5.808, 7.457, 17.866], [1.169, 9.709, 21.017], [1.497, 6.906, 26.454], [10.244, 0.359, 26.819], [3.39, 4.399, 23.214], [3.16, -0.841, 23.11], [4.607, 2.474, 21.513], [10.246, 4.241, 25.355], [8.499, 5.65, 24.867], [3.519, 8.485, 21.51], [6.736, 1.879, 23.101], [6.732, -0.675, 23.179], [8.497, 3.124, 25.062], [8.5, 8.373, 25.056], [5.295, 7.552, 21.862], [3.246, 5.611, 26.825], [10.506, 6.935, 22.518], [3.242, 0.356, 26.81], [1.495, 3.125, 25.067], [6.749, 5.608, 26.819], [6.752, 8.874, 21.228], [8.583, 2.379, 21.316], [4.991, 3.121, 25.056], [8.494, 1.652, 26.449], [10.243, 2.801, 26.881], [5.169, 0.807, 22.85], [3.17, 1.772, 23.437], [1.492, 5.652, 24.871], [8.38, 7.7, 15.456], [4.204, 3.106, 18.216], [6.302, 4.645, 14.626], [6.565, 7.594, 11.4], [7.667, 7.822, 13.948], [6.543, 8.5, 19.298], [3.543, 2.682, 15.13], [2.965, 8.972, 18.012], [0.455, 3.458, 12.541], [8.453, 3.768, 13.735], [4.935, 5.069, 20.867], [2.545, 6.262, 18.997], [9.187, 4.481, 15.177], [4.287, 8.808, 17.283], [8.026, 7.717, 12.291], [3.143, 2.866, 22.124], [5.687, 3.346, 19.275], [2.164, 1.534, 21.241], [0.49, 4.538, 14.782], [10.044, 7.653, 19.658], [3.331, 4.43, 18.59], [10.023, 6.002, 19.16], [3.124, 2.525, 16.565], [9.54, 6.8, 12.037], [2.135, 6.743, 20.552], [9.883, 4.957, 20.637], [1.789, 3.993, 21.436], [1.348, 3.978, 13.672], [6.253, 5.682, 18.74], [5.062, 6.144, 16.188], [5.217, 4.743, 15.732], [8.92, 3.592, 16.42], [3.206, 9.266, 19.532], [4.462, 1.774, 14.465], [2.1, -0.332, 17.606], [8.107, 7.394, 21.806], [6.112, 4.725, 19.918], [8.686, 6.14, 15.375], [3.475, 1.794, 18.96], [2.076, 7.695, 17.901], [8.491, -0.498, 21.212], [2.167, 2.784, 14.19]]}, "run_times": ["melt and quench of 2 cells with the learned potential PET-MAD, 64 runs (186 atoms): 2,482 to 6,458 s each on 4 vCPUs (AMD EPYC, Intel Xeon).", "r²SCAN relaxation, 127 runs (186 atoms): 178 to 1,046 s each on 16 vCPUs (AMD EPYC, Intel Xeon).", "HSE06 single point, 4 runs (186 atoms): 775 to 1,343 s each on 16 vCPUs (AMD EPYC, Intel Xeon)."]}